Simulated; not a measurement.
{"formula": "TlPbI3", "space_group": "Cmcm", "property": "relaxed structure and ground state", "method": {"name": "LDA", "program": "dft", "in_general": "The crystal is relaxed with density functional theory in a plane-wave PAW code, using LDA, the local density approximation, with spin. DFT starts from a learned potential's guess (PET-MAD or PET-OMat) where that lies near the starting structure, and from the starting structure too where the guess goes far. A few collinear magnetic orders are tried wherever a moment survives, and the relaxation keeps the starting symmetry unless such an order lowers it. All this is at 0 K, for perfectly ordered crystals, without zero-point energy, spin–orbit coupling, a Hubbard U or long-range dispersion forces.", "caveats": ["Spin–orbit coupling, which is left out, may narrow this gap. In our tests on 186 insulators with lead, pooled over methods from PBE and r²SCAN to hybrids and G₀W₀, it took 0.3 eV off the gap in the median, and up to 1.4.", "Its PAW files were made for PBE, and in tests two programs' LDA formation energies typically differed by 0.01 eV per atom, and by 0.02 in oxides."]}, "values": {"volume_Å3_per_atom": 37.65, "density_g_per_cm3": 6.99, "formation_energy_eV_per_atom": -0.572, "band_gap_eV": 1.84, "least_direct_gap_eV": 1.84, "magnetic_order": "none"}, "structure": {"cell": {"a": 4.502, "b": 14.563, "c": 11.485}, "sites": [["Tl", "4c", 0, 0.2452, 0.25], ["Pb", "4a", 0, 0, 0], ["I", "4c", 0, 0.9148, 0.25], ["I", "8f", 0, 0.3535, 0.5584]], "relaxed_in": "LDA", "starting_structure": "a measured one from the Crystallography Open Database", "before_relaxation": {"space_group": "Cmcm", "cell": {"a": 4.625, "b": 14.885, "c": 11.857}, "sites": [["Tl", "4c", 0, 0.2489, 0.25], ["Pb", "4a", 0, 0, 0], ["I", "4c", 0, 0.9224, 0.25], ["I", "8f", 0, 0.3564, 0.5565]]}}, "measured": ["Measured at an unlisted temperature: a = 4.625 Å, b = 14.885 Å and c = 11.857 Å (Zeitschrift für Naturforschung B 32, 975, 1977; COD 7221381). The relaxed volume is 7.8% smaller. In the measured cell, the relaxed fractional coordinates put every atom within 0.12 Å of its measured place."], "notes_on_the_results": {"notes": ["Relaxed TlPbI₃: space group Cmcm, 10 atoms in the primitive cell, 37.65 Å³ per atom, 6.99 g/cm³", "Neighbours: Tl has 8 I (2 at 3.34, 4 at 3.46 and 2 at 3.88 Å). Pb has 6 I (2 at 3.13 and 4 at 3.17 Å) [PbI₆ octahedron, angles 86 to 94°]. I1 has 2 Pb at 3.13 Å and 2 Tl at 3.34 Å. I2 has 2 Pb at 3.17 Å and 3 Tl (2 at 3.46 and 1 at 3.88 Å).", "Formation energy: −0.572 eV per atom, from hcp Tl (space group P6_3/mmc), fcc Pb (space group Fm-3m) and solid I₂ (space group Cmce).", "Magnetism: no moments survive from a start with parallel spins.", "Band gap (LDA): 1.84 eV, direct, at the zone-boundary point k = (0, 1, 0). Spin–orbit coupling, which is left out, may narrow this gap. In our tests on 186 insulators with lead, pooled over methods from PBE and r²SCAN to hybrids and G₀W₀, it took 0.3 eV off the gap in the median, and up to 1.4. Here k is in the reciprocal axes of the conventional cell."]}, "run_times": {"this_calculation": ["LDA single point (10 atoms, 24 k-points, spin-polarised): 12 s on 4 vCPUs (AMD EPYC).", "LDA relaxation (10 atoms, 24 k-points, 6 steps): 34 s on 4 vCPUs (AMD EPYC).", "LDA relaxation (10 atoms, 120 k-points, 2 steps): 8 s on 16 vCPUs (AMD EPYC).", "LDA single point with band energies, 2 runs (10 atoms, 24 k-points): 10 s (bands at 36 k-points) and 14 s (bands at 62 k-points) on 4 vCPUs (AMD EPYC).", "Together these used 6.8 vCPU-minutes."]}}